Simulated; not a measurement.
{"formula": "Mn2Sn", "space_group": "Pnma", "property": "relaxed structure and formation energy", "method": {"name": "r²SCAN", "program": "dft", "known_error": "On magnetic metals in our tests, it missed measured formation enthalpies by 0.08 eV per atom and volumes by 2% on average. Its competing phases and elements may have used any of our builds. Put on one zero, their energies agreed within 0.13 meV per atom in nine of ten, but about one magnetic run in fifty ended in another state."}, "notes": ["A learned potential took the relaxation's first steps, and DFT finished it. No distortion of lower symmetry was looked for, except any that an order of spins or orbitals brings, so the crystal may be unstable against one.", "The values with spin–orbit coupling rest on a further run, with no atom moved and the spins started along c. All the others leave it out.", "The hull is built from a list of measured and predicted phases of these elements, in the same method. Most of those were relaxed by a learned potential and then loosely by DFT, which in a few left the potential's cell as it was.", "In our tests the cohesive energies of 22 transition metals missed by 0.4 eV per atom on average, and a compound carries its elements' errors in proportion.", "The states at the Fermi level are averaged over about 0.1 eV.", "A label such as Mn1 counts that element's sites, in the structure's order.", "r²SCAN puts grey tin, the reference for Sn, about 0.1 eV per atom too far below white tin, the metal (against the real difference in Mehl et al., arXiv:2010.07168). So a metal's formation energy can be about 0.1 eV too high for each Sn atom, as our fit to measured intermetallics also finds, with a wide scatter. That changes its energy above the hull only where elemental Sn is a competing phase.", "A non-collinear magnetic order, of which none was calculated, may be lower.", "r²SCAN can give a metal moments that are too large, or that the real one lacks, and can choose the wrong order.", "r²SCAN's large moments on Mn made several metals' volumes over 5% too large in our tests."], "caution": "Some of these results are doubtful; see the notes after them.", "values": {"formation_energy_eV_per_atom": -0.012, "energy_above_hull_meV_per_atom": 47, "cohesive_energy_eV_per_atom": 3.25, "band_gap_eV": 0.0, "states_at_fermi_level_per_eV_per_atom": 0.68, "unenhanced_sommerfeld_coefficient_mJ_per_K2_per_mol_of_atoms": 1.6, "density_g_per_cm3": 7.34, "volume_Å3_per_atom": 17.23, "magnetic_order": "antiferromagnetic", "kind_of_order_is_decided_in_this_method": true, "net_moment_μB_per_formula_unit": 0.0, "formation_energy_with_spin_orbit_eV_per_atom": -0.012, "band_gap_with_spin_orbit_eV": 0.0, "states_at_fermi_level_with_spin_orbit_per_eV_per_atom": 0.68, "dimensions_of_bonding": 3, "is_polar": false, "nearest_neighbours_Å": {"Mn–Sn": 2.78}, "neighbours": {"Mn1": "5 Sn (2 at 2.81, 2 at 2.85 and 1 at 3.00 Å) and 7 Mn at 2.86 to 2.97 Å [cuboctahedron]", "Mn2": "5 Sn at 2.78 to 3.00 Å and 7 Mn at 2.86 to 2.97 Å [cuboctahedron]", "Sn": "10 Mn at 2.78 to 3.00 Å and 2 Sn at 3.28 Å [cuboctahedron]"}, "lowest_mixture_of_other_formulas": [{"formula": "Mn3Sn2", "space_group": "Pnma", "share_of_atoms": 0.556, "formation_energy_eV_per_atom": -0.062, "structure_is_from": "the Materials Project"}, {"formula": "Mn3Sn", "space_group": "Pm-3m", "share_of_atoms": 0.444, "formation_energy_eV_per_atom": -0.056, "structure_is_by_analogy": true}], "energy_above_that_mixture_meV_per_atom": 47}, "measured": ["Measured on Mn2Sn (P63/mmc): saturation moment per atom 0.9 μB.", "Measured on Mn2Sn (P63/mmc): volume 15.48 Å³/atom (diffraction)."], "structure": {"cell": {"a": 5.761, "b": 4.146, "c": 8.657}, "sites": [["Mn", "4c", 0.0954, 0.25, 0.2417], ["Mn", "4c", 0.139, 0.25, 0.5712], ["Sn", "4c", 0.1581, 0.25, 0.898]], "relaxed_in": "r²SCAN", "before_relaxation": {"source": "a calculated one from the Open Quantum Materials Database", "space_group": "Pnma", "cell": {"a": 5.622, "b": 4.033, "c": 8.257}, "sites": [["Mn", "4c", 0.0899, 0.25, 0.2407], ["Mn", "4c", 0.1419, 0.25, 0.5733], ["Sn", "4c", 0.167, 0.25, 0.9004]]}}, "notes_on_the_results": {"notes": ["The formation energy is relative to antiferromagnetic δ-Mn (lower in r²SCAN than its usual form) and grey Sn.", "The Mn₃Sn in the mixture lies 17 meV per atom below a measured form, which is in space group P6_3/mmc (COD 1522909).", "Another structure of this formula, one from the Materials Project in space group P6_3/mmc, lies 2 meV per atom below the crystal, which counts as a tie, and its volume is about 3% larger.", "In its magnetic order, a distortion shifts atoms by up to 0.03 Å, which is averaged out in the structure that is given."]}, "run_times": {"relaxation_and_ground_state": ["The learned potential PET-OMat, first guess at the structure, which DFT may not use (12 atoms): 7 s on 4 vCPUs (Intel Xeon).", "r²SCAN single point (12 atoms, 48 k-points, spin-polarised): 24 s on 4 vCPUs (Intel Xeon).", "r²SCAN single point, 38 runs (spin-polarised): from 9 s (12 atoms, 210 k-points, light settings) to 52 s (48 atoms, 64 k-points, light settings) on 16 vCPUs, summing to 11 min.", "r²SCAN relaxation, 4 runs (spin-polarised): from 34 s (12 atoms, 210 k-points, 9 steps) to 87 s (24 atoms, 108 k-points, 8 steps) on 16 vCPUs (AMD EPYC), summing to 3.5 min.", "r²SCAN single point with band energies (24 atoms, 216 k-points, bands at 135 k-points, spin-polarised): 2.1 min on 16 vCPUs (AMD EPYC).", "r²SCAN single point with density of states (24 atoms, 48 k-points, 384-point k-mesh for the density of states, spin-polarised): 51 s on 16 vCPUs (AMD EPYC).", "r²SCAN+SOC single point with density of states (24 atoms, 48 k-points, 384-point k-mesh for the density of states): 2.4 min on 16 vCPUs (AMD EPYC).", "Together these used 5.3 vCPU-hours."]}}